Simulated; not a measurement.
{"formula": "MgZnSe2", "space_group": "P3m1", "property": "point defect", "of": {"defect": "Zn vacancy"}, "method": {"name": "r²SCAN+rVV10 supercell at one k-point, searched from several starting structures in PBEsol, corrected for its size, and set against HSE06's band edges", "program": "VASP 6.6.1, with our DFT code for the band edges and the permittivity, and pydefect 0.10.1 for the correction", "known_error": "This sort of defect wasn't checked systematically, but donors' levels deeper than 0.1 eV were 0.4 eV from measured ones on average, and anion vacancies' 0.6 eV, and localised holes were up to 0.8 eV too deep; formation energies were 0.5 eV off for Schottky and Frenkel pairs, nearly all in halides, and a like calculation of neutral oxygen vacancies was 0.8 eV off."}, "notes": ["Charges from +4 to −2 were calculated, in a supercell of 48 atoms whose images lie 10.6 Å apart. There, at one mean-value k-point, away from Γ, VASP relaxed 32 defect structures with PBEsol, and then, with r²SCAN+rVV10, the best at each charge that the defect held. A relaxation stops, often at its first step in the second functional, once it is predicted to gain under 4 meV more in the first or 8 meV in the second, and that gain is counted. One that runs out of steps may have up to 50 meV left. The size correction (after Kumagai and Oba) uses a static permittivity of 8.0 to 8.1 by axis.", "The remaining notes are on the crystal's structure and ground state.", "The gap in r²SCAN+rVV10 is typically 20 to 30% too narrow, by our tests."], "caution": "Some of these results are doubtful; see the notes after them.", "values": {"host_band_gap_eV": 2.77, "stable_charges": [2, -1, -2], "transition_levels": [{"charges": "+2/-1", "above_valence_band_eV": null, "below_conduction_band_eV": null}, {"charges": "-1/-2", "above_valence_band_eV": 1.52, "below_conduction_band_eV": 1.25, "kind": "hole localised at the defect"}], "formation_energy_with_fermi_level_at_valence_band_top_eV": {"+3": 1.35, "+2": 1.18, "0": 2.45, "-1": 2.91, "-2": 4.43}, "formation_energy_with_fermi_level_in_mid_gap_eV": 1.52, "growth_for_these_energies": {"favours_the_defect": "most", "chemical_potentials_from_elements_at_0_K_eV": {"Zn": -1.59}, "in_equilibrium_with": ["the phases into which the crystal would decompose, in its place", "solid MgSe from the Materials Project", "solid ZnSe from the Materials Project", "solid MgSe₂ from the Materials Project"]}, "opposite_growth": {"chemical_potentials_from_elements_at_0_K_eV": {"Zn": 0.0}, "in_equilibrium_with": ["the phases into which the crystal would decompose, in its place", "elemental Zn"], "adds_to_formation_energy_eV": 1.59}, "unpaired_electrons": {"+2": 0, "-1": 1, "-2": 0}, "capture_of_a_carrier": {"charge_before": -1, "captures": "electron", "zero_phonon_line_eV": 1.25, "relaxation_energy_eV": 0.43, "mean_phonon_energy_meV": 30, "huang_rhys_factor": 14.1, "classical_barrier_to_nonradiative_capture_eV": 0.39, "emission_peak_if_radiative_eV": 0.82, "emission_width_at_300_K_eV": 0.37}}, "structure": {"cell": {"a": 4.086, "c": 6.706}, "sites": [["Mg", "1a", 0, 0, 0], ["Zn", "1b", "1/3", "2/3", 0.4989], ["Se", "1a", 0, 0, 0.6157], ["Se", "1b", "1/3", "2/3", 0.1341]], "relaxed_in": "r²SCAN+rVV10", "starting_structure": "a calculated one from the Open Quantum Materials Database"}, "ground_state": {"method": "r²SCAN+rVV10", "program": "our DFT code", "energy_above_hull_meV_per_atom": 33, "magnetic_order": "none"}, "notes_on_the_results": {"notes": ["Aligned by the mean electrostatic potential, HSE06's valence-band top lies 0.33 eV below r²SCAN+rVV10's, and its conduction-band bottom 0.21 eV above r²SCAN+rVV10's, whose gap is 2.23 eV with the supercell's settings. Unless it is said below, a deep level stays put while those edges move, so its depth changes by that edge's shift.", "The level (+2/−1) isn't settled, since if the localised hole comes out too deep, it comes out too near the valence band. The crossing (+2/−2) doesn't depend on that, and lies 0.81 eV above the valence-band top. At the level (−1/−2) the hole is localised on a single Se (one with 3 Mg neighbours). Its energy is taken from the orbital that it empties, in the distorted cell with that orbital filled, since r²SCAN would spread it out, and moves with the valence-band top from r²SCAN to HSE06.", "At a charge of −2, its 4 nearest Se (at first 2.45 to 2.49 Å away) move about 0.05 Å inwards. At a charge of +2, one Se atom nearby moves 3.1 Å, into the empty site, and then has 3 Se at 2.49 to 2.63 Å. At a charge of −1 the defect has the localised hole. 71% of its orbital is on one Se. The Se's 3 bonds to Mg, of 2.46 Å, lengthen by 0.10 Å. The Se moves 0.30 Å relative to those neighbours.", "At a charge of 0 it or the atoms near it can rearrange, but the best such structure that was found misses being stable by 0.12 eV where it comes nearest: its 4 nearest Se (at first 2.45 to 2.49 Å away) move by up to 0.5 Å inwards, and two Se have formed a bond of 2.43 Å.", "These energies put the crystal 33 meV per atom above its competing phases of other formulas, so it is taken as level with them, which narrows the chemical potentials' range or fixes them.", "At a charge of −1 the defect can capture an electron from the conduction-band bottom, which frees 1.25 eV. The atoms then move, by 3.8 amu^½ Å in mass-weighted distance, and give 0.43 eV to phonons, so the emission peaks at 0.82 eV. Of that relaxation, 0.10 eV is the correction for the cell's size, mostly for the ions' polarisation beyond it. The motion and its forces are only those within the cell. By the forces that set off that motion, the phonons' mean energy is 30 meV, and so the Huang–Rhys factor is 14. That makes the band 0.27 eV wide at half its height in the cold, and 0.37 eV at 300 K. The two states' parabolas cross 0.39 eV up, which is the classical barrier to capture without light. Any error in HSE06's gap passes into these energies. Stiff modes rule the phonons' mean energy, so the Huang–Rhys factor is a lower bound. In our tests in GaN, this method's emission peaks were 0.15 to 0.9 eV too low.", "At a charge of +4, +2, +1 and 0 at least one starting structure didn't settle, or rearranged the whole cell, and is left out. At a charge of 0 or above, the vacancy's holes can bond the anions around it in many ways. So further starting structures brought those anions together, or moved one towards the empty site. The most promising new structures, if any, were also relaxed in r²SCAN+rVV10, and count where it finds them clearly lower. A still lower one isn't ruled out.", "These numbers aren't settled, and are only for information. Counted from the valence-band top, the runs put the level (+2/−1) at 0.58 eV.", "With the Fermi level less than 0.56 eV below the conduction-band bottom its energy is below zero, so it would form until it had pushed the Fermi level back.", "At a charge of +2 it has in effect become Se on Zn's site beside a vacancy of Se. No barrier to that change was calculated, so a plain vacancy may persist, with other levels. Only the nearest neighbours are listed, so longer bonds may be left out. HSE06 often makes so wide a gap too narrow, by a few tenths of an eV or, in the widest, by over 2 eV, so levels may lie further from one edge or both than is given, and one just inside the true gap may be missed. The edges' error also passes into the formation energies of charged states, and of those with a shallow or localised carrier.", "The remaining notes are on the crystal's structure and ground state.", "Another structure of this formula, one from Alexandria in space group Pna2_1, lies 9 meV per atom below the crystal."]}, "run_times": {"this_property": ["Our DFT code, r²SCAN single point, 2 runs (4 atoms): 5 s (450 k-points) and 6 s (144 k-points) on 4 vCPUs (AMD EPYC).", "Our DFT code, r²SCAN single point with band energies, 2 runs (4 atoms, 144 k-points): 4 s (bands at 4 k-points) and 6 s (bands at 82 k-points) on 4 vCPUs (AMD EPYC).", "Our DFT code, HSE06 single point (4 atoms, 144 k-points): 14 s on 16 vCPUs (AMD EPYC).", "Our DFT code, r²SCAN single point with band energies (4 atoms, 240 k-points, bands at 4 k-points): 7 s on 4 vCPUs (AMD EPYC).", "Our DFT code, r²SCAN DFPT Γ-point phonons, permittivity and Born charges with their ground state (4 atoms, 196 k-points, further k-points of its own for the field's response): 58 s on 4 vCPUs (AMD EPYC).", "pydefect, finite-size charge corrections, 37 runs: 2 to 3 s each on 4 vCPUs (AMD EPYC), summing to 83 s.", "Its runs, timed or not, include those on the perfect crystal, and any on an element, but not those behind its hull of competing phases."]}}